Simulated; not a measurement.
{"formula": "CaAuScTe3", "space_group": "P2_1/m", "property": "spin–orbit splittings at the band edges", "method": {"name": "r²SCAN with spin–orbit coupling", "program": "dft", "known_error": "In our tests on 11 semiconductors with no atom heavier than tellurium, r²SCAN's split-off energies were typically 5% under the measured ones (in Carrier and Wei, arXiv:cond-mat/0403409), while its gaps are usually too narrow, and its spin splittings have had only one test against measurement (Sakano et al., arXiv:1205.3005)."}, "notes": ["The bands, and so the gap, were made self-consistent with spin–orbit coupling, with no atom moved.", "The crystal has an inversion, which with time reversal keeps every level twofold, so no band's spins are split.", "Coordinates of k are in the reciprocal axes of the conventional cell.", "The remaining notes are on the crystal's structure and ground state.", "The ground state's two gaps alone don't show whether spin–orbit coupling has inverted the bands.", "Without spin–orbit coupling, a narrow gap in r²SCAN+rVV10 of a compound of Sb, Te, Hg or Tl can be too wide as well as too narrow."], "caution": "Some of these results are doubtful; see the notes after them.", "values": {"r²SCAN_gap_without_the_coupling_eV": 0.18, "r²SCAN_gap_with_the_coupling_eV": 0.1, "valence_top_at": "Γ", "conduction_bottom_at": "zone-boundary point k = (0, 0, 0.5)", "valence_spin_splitting_meV": 0, "valence_spin_splitting_coefficient_α_eV_Å": 0, "conduction_spin_splitting_meV": 0, "conduction_spin_splitting_coefficient_α_eV_Å": 0}, "structure": {"cell": {"a": 8.106, "b": 4.165, "c": 9.969, "beta": 103.43}, "sites": [["Ca", "2e", 0.2106, 0.25, 0.2807], ["Au", "2e", 0.0911, 0.25, 0.588], ["Sc", "2e", 0.6794, 0.25, 0.1732], ["Te", "2e", 0.0784, 0.25, 0.8592], ["Te", "2e", 0.5818, 0.25, 0.8624], ["Te", "2e", 0.7008, 0.25, 0.4691]], "relaxed_in": "r²SCAN+rVV10", "starting_structure": "a calculated one from the Open Quantum Materials Database"}, "ground_state": {"method": "r²SCAN+rVV10", "program": "dft", "energy_above_hull_meV_per_atom": 40, "magnetic_order": "none"}, "notes_on_the_results": {"notes": ["In so narrow a gap the coupling may have inverted the bands, which this calculation doesn't check.", "Without the coupling, the valence edge at Γ has three levels within 658 meV. With it, the second pair of levels there lies 406 meV lower than the first, and the third 777 meV lower. The closest fit to one threefold level has a split-off energy of 376 meV. That doesn't count as a value, since levels so far apart may be unrelated, and fit by chance.", "Without the coupling, the conduction edge isn't a threefold level that lies clear of the other bands, so it gets no split-off energy."]}, "run_times": {"this_property": ["r²SCAN single point, 2 runs (12 atoms): 10 s (30 k-points) and 30 s (120 k-points) on 4 vCPUs (AMD EPYC).", "r²SCAN single point with band energies, 2 runs (12 atoms, 84 k-points): 11 s (bands at 27 k-points) and 19 s (bands at 142 k-points) on 16 vCPUs (AMD EPYC).", "r²SCAN single point with band energies (12 atoms, 84 k-points, bands at 10 k-points): 20 s on 4 vCPUs (AMD EPYC).", "r²SCAN+SOC single point with band energies (12 atoms, 48 k-points, with a search for the band edges over many further k-points): 40 s on 16 vCPUs (AMD EPYC).", "Together these used 23 vCPU-minutes."]}}